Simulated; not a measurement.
{"material": "R-3m SrSn₂As₂(0001) on Pm-3m ScRh₃(111)", "family": "joints between two conductors", "design": {"substrate": "ScRh3", "film": "SrSn2As2", "fit": 1}, "method": "One abrupt interface between two stoichiometric slabs in vacuum, at 0 K, with the film strained to the substrate. Indices are on the axes of each space group's standard setting. Each crystal was relaxed beforehand in r²SCAN+rVV10 in VASP. The learned potential PET-MAD ranked its faces and endings, and with D3 chose the arrangement, and but for magnetic metals and some other magnets set the film's thinning and inner displacements and each slab's far face, which DFT holds as they are. r²SCAN+rVV10 in our DFT code (PAW, 480 eV, dipole correction) relaxed up to 6 Å on each side of the interface, and the same atoms of each slab alone, for up to three pairs of endings. The values are those of the pair with the highest work of separation less the cost of its two cuts, which is the potential's less what the bare slabs gain in DFT.", "check_against_measurements": {"summary": "The works were compared with published values for 30 pairs. The 6 pairs of solid elements, whose values rest on estimated surface energies, were 0.27 J/m² off (root mean square), but the 24 of a metal on a carbide, nitride or boride, mostly measured as liquid drops and then raised by 28% (the median by which the solid metals' calculated surface energies exceed their liquids' measured surface tensions), were 1.3 J/m² too high on average, and their differences hardly beat predicting none (1.15 against 1.26 J/m²). The work functions of 41 faces, nearly all of elements, were 0.31 eV off, and 0.11 eV too low on average. Works between other compounds, and the distance, are unchecked. About a fifth of the library was added after this comparison: most of its magnets, ordered alloys and semimetals, every crystal of over 24 atoms, and those with Pr, Nd or a noble gas.", "properties": {"work of separation": {"bar": "missed, with an error in a change of 1.18 J/m², against a bar of 0.45 and 1.44 for predicting no change", "least_change_taken_as_resolved": "1.45 J/m²"}, "contact potential": {"bar": "missed, with an error in a change of 0.41 eV, against a bar of 0.30 and 0.82 for predicting no change", "least_change_taken_as_resolved": "0.45 eV"}}}, "warnings": ["Nothing tests how far the two crystals would react in time, or whether this interface could be grown. Other faces, endings or oxygen contents can give very different values."], "caution": "Some of these results are doubtful; see the notes after them.", "substrate": {"formula": "ScRh3", "space_group": "Pm-3m", "lattice_lengths_A": [3.891, 3.891, 3.891], "face": "(111)", "cells_in_the_ending": 1, "outer_planes_before_relaxing": "ScRh₃, ScRh₃ at 2.2 Å", "on_the_relaxed_bare_face": "each element's outermost atom lies at a depth of 0.0 Å for Sc and 0.1 Å for Rh", "bare_work_function_eV": 4.33}, "film": {"formula": "SrSn2As2", "space_group": "R-3m", "lattice_lengths_A": [4.23, 4.23, 26.685], "face": "(0001)", "cells_in_the_ending": 1, "outer_planes_before_relaxing": "Sn, As at 1.4 Å", "on_the_relaxed_bare_face": "each element's outermost atom lies at a depth of 0.0 Å for Sn, 1.4 Å for As and 3.4 Å for Sr", "note": "The lattice lengths are the unstrained crystal's, and the bare levels the strained film's.", "bare_work_function_eV": 3.72}, "fit": "7 cells of SrSn₂As₂(0001) on 4 of ScRh₃(111), with [1-540] along [10-1], in 104.9 Å² and 166 atoms; the film is strained by −1.7% and −1.7% in the plane and +2.0% along its normal", "values": {"work_of_separation_J_per_m2": 1.94, "shortest_distance_across_A": 2.58, "contact_potential_eV": -0.61}, "standard_errors": {"contact_potential_eV": 0.2}, "definitions": {"work_of_separation_J_per_m2": "The energy to part the interface into two relaxed slabs, with the film still strained.", "shortest_distance_across_A": "The shortest distance between an atom of the substrate and one of the film.", "contact_potential_eV": "The film's work function less the substrate's, on the bare faces that join.", "standard_errors": "Rough allowances for tied endings, a field in a slab, charge in r²SCAN's bands or a semimetal's gap on the k-mesh. They aren't statistical, and leave out the method's own error."}, "search": ["the learned potential PET-MAD, with D3's dispersion, relaxed 32 placings, and has a work of separation of 2.08 J/m² for this one", "ScRh₃ ends, before relaxing and in one cell of its face, in ScRh₃, ScRh₃ at 2.2 Å", "SrSn₂As₂ ends, before relaxing and in one cell of its face, in Sn, As at 1.4 Å"], "other_endings": [], "bonding": "shortest distance across 2.58 Å (Sn–Rh, the film's atom first); contacts within 1.17 times their covalent radii and 0.7 Å of both atoms' shortest: Sn–Rh 17.2 per nm² at 2.58–3.07 Å, Sn–Sc 2.9 per nm² at 3.24–3.27 Å", "structure": {"cell_A": [[11.005, 0.0, 0.0], [-5.503, 9.531, 0.0], [0.0, 0.0, 43.2]], "symbols": "Sc Rh Rh Rh Sc Rh Rh Rh Sc Rh Rh Rh Sc Rh Rh Rh Sc Rh Rh Rh Sc Rh Rh Rh Sc Rh Rh Rh Sc Rh Rh Rh Sc Rh Rh Rh Sc Rh Rh Rh Sc Rh Rh Rh Sc Rh Rh Rh Sc Rh Rh Rh Sc Rh Rh Rh Sc Rh Rh Rh Sc Rh Rh Rh Sc Rh Rh Rh Sc Rh Rh Rh Sc Rh Rh Rh Sc Rh Rh Rh Sc Rh Rh Rh Sc Rh Rh Rh Sc Rh Rh Rh Sc Rh Rh Rh Sn As Sr As Sn Sn As Sr As Sn Sn As Sr As Sn Sn As Sr As Sn Sn As Sr As Sn Sn As Sr As Sn Sn As Sr As Sn Sn As Sr As Sn Sn As Sr As Sn Sn As Sr As Sn Sn As Sr As Sn Sn As Sr As Sn Sn As Sr As Sn Sn As Sr As Sn", "substrate_atoms": 96, "positions_from_the_learned_potential_A": [[2.75, 1.59, 6.93], [-1.37, 3.97, 7.01], [0.0, 1.6, 7.02], [1.37, 3.97, 7.01], [-0.0, 3.18, 9.21], [4.11, 0.8, 9.17], [2.75, 3.16, 9.17], [1.39, 0.8, 9.17], [5.5, 0.0, 11.42], [1.38, 2.38, 11.42], [2.75, 0.0, 11.42], [-1.38, 2.38, 11.42], [2.75, 1.59, 13.66], [-1.38, 3.97, 13.67], [0.0, 1.59, 13.66], [1.37, 3.97, 13.67], [-0.01, 3.19, 15.91], [4.14, 0.8, 15.91], [2.74, 3.18, 15.91], [1.38, 0.78, 15.91], [0.04, 0.01, 18.25], [1.36, 2.37, 18.13], [-2.74, 9.52, 18.14], [4.11, 2.4, 18.13], [0.0, 6.36, 6.93], [-4.12, 8.74, 7.01], [-2.75, 6.36, 7.02], [-1.38, 8.73, 7.01], [-2.75, 7.95, 9.21], [1.36, 5.57, 9.17], [-0.0, 7.93, 9.17], [-1.36, 5.57, 9.17], [2.75, 4.77, 11.42], [-1.38, 7.15, 11.42], [0.0, 4.77, 11.42], [-4.13, 7.15, 11.42], [-0.01, 6.35, 13.67], [-4.12, 8.73, 13.67], [-2.75, 6.35, 13.67], [-1.38, 8.74, 13.66], [-2.75, 7.92, 15.93], [1.38, 5.55, 15.91], [0.01, 7.96, 15.89], [-1.38, 5.54, 15.92], [8.25, 4.76, 18.25], [-1.32, 7.14, 18.11], [-0.0, 4.82, 18.21], [1.43, 7.19, 18.02], [8.26, 1.59, 6.93], [4.13, 3.97, 7.01], [5.5, 1.6, 7.02], [6.87, 3.97, 7.01], [5.5, 3.18, 9.21], [9.62, 0.8, 9.17], [8.25, 3.16, 9.17], [6.89, 0.8, 9.17], [5.5, 9.53, 11.42], [6.88, 2.38, 11.42], [8.25, 0.0, 11.42], [4.13, 2.38, 11.42], [8.25, 1.6, 13.66], [4.13, 3.96, 13.66], [5.5, 1.59, 13.68], [6.87, 3.97, 13.66], [5.52, 3.18, 15.92], [9.65, 0.76, 15.88], [8.24, 3.19, 15.91], [6.87, 0.79, 15.91], [5.46, 0.03, 18.23], [6.93, 2.34, 18.21], [2.78, 9.48, 18.03], [9.6, 2.33, 18.06], [5.5, 6.36, 6.93], [1.38, 8.74, 7.01], [2.75, 6.36, 7.02], [4.12, 8.73, 7.01], [2.75, 7.95, 9.21], [6.87, 5.57, 9.17], [5.5, 7.93, 9.17], [4.14, 5.57, 9.17], [8.25, 4.77, 11.42], [4.13, 7.15, 11.42], [5.5, 4.77, 11.42], [1.38, 7.15, 11.42], [5.5, 6.35, 13.66], [1.36, 8.74, 13.64], [2.75, 6.34, 13.64], [4.14, 8.74, 13.63], [2.76, 7.94, 15.76], [6.9, 5.55, 15.9], [5.51, 7.95, 15.9], [4.09, 5.55, 15.89], [2.74, 4.73, 18.28], [4.09, 7.14, 18.02], [5.48, 4.8, 18.06], [6.82, 7.1, 18.18], [8.17, 4.77, 36.27], [-3.62, 7.04, 34.85], [5.81, 5.23, 32.9], [8.17, 4.77, 30.89], [6.6, 2.95, 29.5], [5.81, 5.23, 27.21], [8.17, 4.77, 25.82], [-3.61, 7.07, 23.82], [5.82, 5.25, 21.94], [5.55, 3.32, 20.2], [4.24, 3.41, 36.27], [3.45, 5.68, 34.85], [1.88, 3.87, 32.9], [4.24, 3.41, 30.89], [2.67, 1.59, 29.5], [1.88, 3.86, 27.21], [4.24, 3.41, 25.82], [3.41, 5.67, 23.82], [1.93, 3.95, 21.66], [2.74, 1.59, 20.26], [7.39, 0.69, 36.27], [6.6, 2.96, 34.85], [5.03, 1.14, 32.9], [7.39, 0.69, 30.89], [0.31, 8.4, 29.5], [5.03, 1.14, 27.21], [7.39, 0.69, 25.82], [6.58, 2.98, 23.82], [5.14, 1.09, 21.69], [7.74, 0.76, 20.41], [0.31, 2.05, 36.27], [-0.48, 4.32, 34.85], [8.96, 2.5, 32.9], [0.31, 2.05, 30.89], [9.74, 0.23, 29.5], [8.96, 2.5, 27.21], [0.31, 2.05, 25.82], [-0.45, 4.28, 23.81], [8.94, 2.52, 21.93], [-0.18, 3.14, 20.21], [-2.05, 8.86, 36.27], [2.67, 1.6, 34.85], [-4.41, 9.31, 32.9], [-2.05, 8.86, 30.89], [-3.62, 7.04, 29.5], [-4.41, 9.31, 27.21], [-2.04, 8.86, 25.82], [2.67, 1.59, 23.76], [-4.51, 9.26, 21.66], [-2.73, 7.81, 20.21], [1.1, 6.14, 36.27], [0.31, 8.41, 34.85], [-1.26, 6.59, 32.9], [1.1, 6.13, 30.89], [-0.48, 4.31, 29.5], [-1.26, 6.59, 27.21], [1.1, 6.13, 25.82], [0.33, 8.45, 23.84], [-1.25, 6.58, 21.98], [0.77, 6.38, 20.36], [5.03, 7.5, 36.27], [9.74, 0.24, 34.85], [2.67, 7.95, 32.9], [5.03, 7.49, 30.89], [3.45, 5.68, 29.5], [2.67, 7.95, 27.21], [5.03, 7.49, 25.82], [9.75, 0.19, 23.81], [2.62, 7.92, 21.82], [4.91, 7.2, 20.45]], "relaxed_positions_A": [[2.75, 1.59, 6.93], [-1.37, 3.97, 7.01], [0.0, 1.6, 7.02], [1.37, 3.97, 7.01], [-0.0, 3.18, 9.21], [4.11, 0.8, 9.17], [2.75, 3.16, 9.17], [1.39, 0.8, 9.17], [5.5, 0.0, 11.42], [1.38, 2.38, 11.42], [2.75, 0.0, 11.42], [-1.38, 2.38, 11.42], [2.75, 1.59, 13.65], [-1.36, 3.96, 13.67], [0.01, 1.6, 13.67], [1.38, 3.96, 13.68], [0.0, 3.18, 15.93], [4.14, 0.8, 15.9], [2.74, 3.19, 15.91], [1.38, 0.78, 15.91], [0.03, -0.02, 18.17], [1.35, 2.34, 18.18], [-2.7, 9.52, 18.18], [4.11, 2.42, 18.18], [0.0, 6.36, 6.93], [-4.12, 8.74, 7.01], [-2.75, 6.36, 7.02], [-1.38, 8.73, 7.01], [-2.75, 7.95, 9.21], [1.36, 5.57, 9.17], [-0.0, 7.93, 9.17], [-1.36, 5.57, 9.17], [2.75, 4.77, 11.42], [-1.38, 7.15, 11.42], [0.0, 4.77, 11.42], [-4.13, 7.15, 11.42], [0.0, 6.35, 13.66], [-4.11, 8.74, 13.68], [-2.75, 6.37, 13.66], [-1.38, 8.73, 13.67], [-2.75, 7.93, 15.94], [1.37, 5.56, 15.91], [0.02, 7.98, 15.89], [-1.39, 5.54, 15.89], [8.26, 4.76, 18.16], [-1.32, 7.13, 18.06], [-0.03, 4.81, 18.21], [1.38, 7.17, 18.07], [8.26, 1.59, 6.93], [4.13, 3.97, 7.01], [5.5, 1.6, 7.02], [6.87, 3.97, 7.01], [5.5, 3.18, 9.21], [9.62, 0.8, 9.17], [8.25, 3.16, 9.17], [6.89, 0.8, 9.17], [5.5, 9.53, 11.42], [6.88, 2.38, 11.42], [8.25, 0.0, 11.42], [4.13, 2.38, 11.42], [8.26, 1.58, 13.66], [4.14, 3.96, 13.66], [5.5, 1.6, 13.68], [6.87, 3.96, 13.66], [5.52, 3.17, 15.94], [9.66, 0.75, 15.88], [8.25, 3.19, 15.87], [6.88, 0.79, 15.9], [5.49, 0.04, 18.16], [6.94, 2.38, 18.2], [2.78, 9.52, 18.05], [9.6, 2.35, 18.03], [5.5, 6.36, 6.93], [1.38, 8.74, 7.01], [2.75, 6.36, 7.02], [4.12, 8.73, 7.01], [2.75, 7.95, 9.21], [6.87, 5.57, 9.17], [5.5, 7.93, 9.17], [4.14, 5.57, 9.17], [8.25, 4.77, 11.42], [4.13, 7.15, 11.42], [5.5, 4.77, 11.42], [1.38, 7.15, 11.42], [5.5, 6.35, 13.66], [1.38, 8.73, 13.66], [2.75, 6.35, 13.66], [4.13, 8.74, 13.66], [2.75, 7.94, 15.83], [6.9, 5.55, 15.87], [5.5, 7.94, 15.9], [4.08, 5.55, 15.88], [2.72, 4.75, 18.17], [4.13, 7.11, 18.05], [5.5, 4.8, 18.03], [6.86, 7.08, 18.16], [8.18, 4.77, 36.34], [-3.61, 7.04, 34.93], [5.82, 5.22, 32.97], [8.18, 4.77, 30.96], [6.6, 2.95, 29.57], [5.82, 5.22, 27.28], [8.18, 4.77, 25.89], [-3.56, 7.04, 23.83], [5.8, 5.3, 21.97], [5.58, 3.35, 20.21], [4.25, 3.41, 36.34], [3.46, 5.68, 34.93], [1.89, 3.86, 32.97], [4.25, 3.41, 30.96], [2.67, 1.59, 29.57], [1.89, 3.86, 27.28], [4.25, 3.41, 25.89], [3.41, 5.66, 23.86], [1.87, 3.88, 21.82], [2.74, 1.58, 20.31], [7.39, 0.69, 36.34], [6.6, 2.96, 34.93], [5.03, 1.14, 32.97], [7.39, 0.68, 30.96], [0.32, 8.4, 29.57], [5.03, 1.14, 27.28], [7.39, 0.68, 25.89], [6.59, 3.01, 23.84], [5.1, 1.17, 21.82], [7.66, 0.68, 20.47], [0.32, 2.05, 36.34], [-0.47, 4.32, 34.93], [8.96, 2.5, 32.97], [0.32, 2.05, 30.96], [9.75, 0.23, 29.57], [8.96, 2.5, 27.28], [0.32, 2.05, 25.89], [-0.49, 4.27, 23.83], [8.92, 2.46, 21.96], [-0.22, 3.14, 20.21], [-2.04, 8.86, 36.34], [2.67, 1.6, 34.93], [-4.4, 9.31, 32.97], [-2.04, 8.85, 30.96], [-3.62, 7.04, 29.57], [-4.4, 9.31, 27.28], [-2.04, 8.85, 25.89], [2.68, 1.59, 23.86], [-4.4, 9.26, 21.8], [-2.71, 7.78, 20.21], [1.1, 6.13, 36.34], [0.32, 8.4, 34.93], [-1.26, 6.59, 32.97], [1.1, 6.13, 30.96], [-0.47, 4.31, 29.57], [-1.26, 6.58, 27.28], [1.1, 6.13, 25.89], [0.33, 8.46, 23.87], [-1.18, 6.58, 21.98], [0.97, 6.3, 20.46], [5.03, 7.5, 36.34], [9.75, 0.23, 34.93], [2.67, 7.95, 32.97], [5.03, 7.49, 30.96], [3.46, 5.67, 29.57], [2.67, 7.95, 27.28], [5.04, 7.49, 25.89], [9.79, 0.2, 23.85], [2.66, 7.94, 21.99], [4.9, 7.31, 20.51]], "largest_force_eV_per_A": 0.051}, "notes_on_the_results": {"warnings": ["SrSn₂As₂ has few states at its Fermi level, which its faces, strain or doping can therefore move, and it's calculated without spin–orbit coupling. On this k-mesh its slab shows a gap of 0.40 eV, within which that level is unsure, and the standard errors allow half of it.", "The joined cell has rearranged, moving an atom of Sn in SrSn₂As₂ by 3.0 Å, and another search could end elsewhere."]}, "run_times": ["structure search with the learned potential PET-MAD and D3 (166 atoms): 250 s on 16 vCPUs (AMD EPYC).", "r²SCAN+rVV10 relaxation of a slab in our DFT code, 3 runs (70 to 166 atoms): 40 to 808 s each on 16 vCPUs (AMD EPYC, Intel Xeon).", "r²SCAN+rVV10 single point of a slab in our DFT code (166 atoms): 465 s on 60 vCPUs (Intel Xeon).", "r²SCAN+rVV10 single point of a slab in our DFT code, 2 runs (70 to 96 atoms): 70 to 297 s each on 16 vCPUs (AMD EPYC, Intel Xeon)."]}